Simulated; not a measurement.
{"step": "Al(N(CH3)2)3* + ScBr3* → Al(N(CH3)2)3Br* + ScBr2*", "face": "Al₃Sc(111)", "about": "Part of a network of reactions for the thermal atomic layer deposition of Al3Sc on itself. The slab was cut from the crystal at rev-vdW-DF2's lattice (a = 4.094 Å), and is 7.3 Å thick, with its lowest 50% of atoms held and Al and Sc outermost. In rev-vdW-DF2 it had the lowest surface energy of 9 endings of 5 low-index faces that aren't polar, each in its smallest cell, at chemical potentials midway between those of the film's equilibria with its two neighbouring solids. In rev-vdW-DF2's tests of this slab with Cl, CO and an adatom, a finer k-mesh than the energies' moved an energy of adsorption by up to 0.03 eV (2.3%), a wider cell (where the site was the same) by 0.04 eV (2.8%), and more held layers by 0.11 eV (7.6%), where the percentages are of those energies' mean size.", "method": "Plane-wave PAW DFT in our DFT code. rev-vdW-DF2 made the structures and vibrations, from starts that learned potentials proposed, and r²SCAN+rVV10, optB88-vdW and RPBE are single points on those structures. optB88-vdW is close kin to rev-vdW-DF2, so their agreement shows little, and RPBE has no dispersion, so it binds large fragments too weakly. A star marks what is adsorbed. Each fragment is alone in its cell on a clean face, where a film that grows is crowded and rough. Energies are electronic, with no zero-point energy unless they say so. The slab is Al84Sc28, with its lowest 56 atoms held, in a cell of 2.03 nm² by 27.5 Å, with a dipole correction. Its k-mesh is 2×2 shifted for structures and 2×2 shifted for energies, which are extrapolated from a Gaussian smearing of 0.2 eV. Each energy had a search for lower electronic states. rev-vdW-DF2's also tested for a magnet, and the other methods have spin only where it found one. Wavenumbers are with the slab held still, so by the reduced mass the stretch of a bond to one of its atoms is too low, by up to about half where that atom is much the lighter. Reactants and products are each at their lowest found, and apart, from runs that aren't among those timed here. For a metal complex that any cycle doses, a whole silane, H2, O2, O3 and N2O, that is only among the forms in which it lands from the gas. Atoms count as bonded within 1.22 times the sum of their covalent radii plus 0.1 Å, and hollows of different stacking aren't told apart.", "search": "The learned potential PET-MAD began 18 scans and 40 guesses with the bonds half made, and refined the lowest, which it also tried at 24 other places. Another learned potential climbed from 32 copies of the lowest tops. DFT tried 4 of the lowest paths, and a lower one may exist. Moves between sites and conformers are taken to be faster than the step. One calculator jumped between all these structures, which is the likely cause of any warning on its trajectory's energy.", "known_errors": ["Against 15 barriers of small molecules on Ru, Rh, Ir and NiAl, derived from measurements (three are those of functionals that match molecular beams, one of them RPBE), the mean absolute error was 0.41 eV (46% of the mean size) in rev-vdW-DF2, 0.50 (55%) in r²SCAN+rVV10, 0.35 (39%) in optB88-vdW and 0.16 (18%) in RPBE. On average rev-vdW-DF2 put the 7 from the gas 0.56 eV (77%) too low, the 5 splittings on the surface 0.29 eV (31%) too low and the 3 recombinations 0.28 eV (22%) too high. In rev-vdW-DF2, 29 differences between them of over 0.2 eV (0.87 on average) were 58% off, and 86% had the right sign. So rev-vdW-DF2 missed our pass mark (0.2 eV and 25%, with differences under 50% off and 85% right in sign). RPBE met it. Trends between faces are barely tested. No measured case had a halogen, a precursor or a large ligand, or was on Mo or a silicide.", "In all 26 whole reactions that were checked against tabulated enthalpies (of metal halides, carbonyls and RuO₄), all four methods put the way from the gaseous precursor to the film too far uphill, by a mean 1.6 to 1.9 eV a molecule (47% to 57% of the mean size). Their spread doesn't show this error, and how it's shared among the steps is unknown.", "A random 162 steps were searched again on PET-MAD alone, about three times as hard and from another seed. In rev-vdW-DF2 its top was over 0.1 eV lower (about 14% of a typical barrier) in 24, and that much higher in 11. Only 10 of the lower ones were converged saddles that lead to the products, and those were at most 0.5 eV lower.", "As a test of the program alone, VASP made r²SCAN+rVV10 single points on the same structures for 1099 steps of smaller fragments without spin. Its barriers differed from our DFT code's by a mean 0.004 eV (0.6% of their mean size), and by at most 0.03."], "outcome": "The top is a saddle that was converged on DFT's forces, with a negative curvature along its mode. DFT relaxations from its two sides gave the structures before and after it. Those could stop at 0.05 eV/Å, so either may be a shelf and no true minimum.", "top_above_the_reactants_eV": {"rev-vdW-DF2": 1.22, "r²SCAN+rVV10": 1.31, "optB88-vdW": 1.2, "RPBE": 1.28, "range": "0.11 eV, 9% of their mean size (0.11 eV without RPBE)"}, "reaction_energy_eV": {"rev-vdW-DF2": 0.79, "r²SCAN+rVV10": 0.8, "optB88-vdW": 0.76, "RPBE": 1.09, "range": "0.33 eV, 38% of their mean size (0.04 eV without RPBE)", "signs": "agree"}, "rates": {"about": "By transition-state theory, at kT/h over the highest in free energy of the top and the two sides, with no tunnelling, diffusion or count of equivalent paths. Where two fragments meet, a constant is per site, and is to be multiplied by both coverages. The adsorbate's atoms vibrate harmonically on a rigid slab, with imaginary modes and those under 50 cm⁻¹ raised to that, which understates the entropy of what is loosely bound.", "°C": [200, 300, 400], "forward": {"rev-vdW-DF2_zero_point_change_to_the_top_eV": 0.02, "rev-vdW-DF2_prefactor_over_the_top_at_300_°C_per_s": "1.9e+12", "log10_rate_constant_per_s": {"rev-vdW-DF2": [-1.0, 1.3, 3.0], "r²SCAN+rVV10": [-1.9, 0.5, 2.3], "optB88-vdW": [-0.7, 1.5, 3.1], "RPBE": [-1.6, 0.5, 2.1], "range": [1.2, 1.0, 1.0], "range_without_RPBE": [1.2, 1.0, 0.8]}}, "backward": {"rev-vdW-DF2_zero_point_change_to_the_top_eV": -0.07, "rev-vdW-DF2_prefactor_over_the_top_at_300_°C_per_s": "2.8e+14", "log10_rate_constant_per_s": {"rev-vdW-DF2": [10.5, 11.3, 11.8], "r²SCAN+rVV10": [9.6, 10.6, 11.2], "optB88-vdW": [10.4, 11.2, 11.8], "RPBE": [13.0, 13.1, 13.1], "range": [3.4, 2.5, 1.9], "range_without_RPBE": [0.9, 0.7, 0.6]}}}, "in_rev-vdW-DF2": {"apart": {"Al(N(CH3)2)3*": "Al to 2 Al and 1 Sc; N to 1 Sc; N to 1 Al", "ScBr3*": "Sc to 3 Al; Br to 1 Sc (×3)", "Al(N(CH3)2)3Br*": "N to 1 Al (×3)", "ScBr2*": "Sc to 3 Al and 2 Sc; Br to 1 Sc (×2)"}, "along_the_path": {"before": {"eV_against_the_top_on_the_structures_mesh": -1.0, "parting_Sc29–Br31_Å": 2.63, "forming_Al1–Br31_Å": 5.1, "bonded": "Al to 2 Al and 1 Sc; N to 1 Sc; N to 1 Al; Sc to 3 Al; Br to 1 Sc (×3)"}, "top": {"eV_against_the_top_on_the_structures_mesh": 0.0, "parting_Sc29–Br31_Å": 3.53, "forming_Al1–Br31_Å": 2.71, "bonded": "N to 1 Sc; N to 1 Al; Sc to 3 Al and 1 Sc; Br to 1 Sc (×2); Br to 1 Al and 1 Sc"}, "after": {"eV_against_the_top_on_the_structures_mesh": -0.01, "parting_Sc29–Br31_Å": 3.96, "forming_Al1–Br31_Å": 2.55, "bonded": "N to 1 Sc; N to 1 Al; Sc to 3 Al and 2 Sc; Br to 1 Sc (×2); Br to 1 Al and 1 Sc"}}, "at_the_top": {"bonds_to_the_slab_Å": {"N6–Sc(s)": [2.46], "N24–Al(s)": [2.08], "Sc29–Al(s)": [2.77, 2.85, 2.89], "Sc29–Sc(s)": [3.69], "Br30–Sc(s)": [2.82], "Br31–Sc(s)": [2.95], "Br31–Al(s)": [2.99], "Br32–Sc(s)": [2.86]}, "own_bonds_Å": {"Al1–N6": 1.9, "C2–N6": 1.49, "N6–C7": 1.49, "Al1–N15": 1.81, "C11–N15": 1.46, "N15–C16": 1.45, "Al1–N24": 1.94, "C20–N24": 1.49, "N24–C25": 1.49, "Sc29–Br30": 2.6, "Al1–Br31": 2.71, "Sc29–Br32": 2.6}, "bader_charge_e": -0.96, "bader_charges_e": {"Al1": 2.36, "C2": 0.28, "N6": -1.39, "C7": 0.27, "C11": 0.35, "N15": -1.39, "C16": 0.36, "C20": 0.28, "N24": -1.49, "C25": 0.26, "Sc29": 1.42, "Br30": -0.7, "Br31": -0.8, "Br32": -0.71}, "work_function_eV": {"clean": 4.43, "with_it": 3.94}, "d_band_centre_of_the_bonded_atoms_when_clean_eV": 1.96, "largest_move_of_a_slab_atom_Å": 0.43, "wavenumbers_cm-1": "41i 34 42 44 54 59 65 67 70 79 80 86 93 108 118 124 140 170 171 177 188 195 203 211 218 229 240 243 246 249 284 290 307 339 349 367 387 426 463 521 577 627 868 871 972 996 1000 1054 1063 1064 1071 1076 1080 1121 1124 1129 1140 1189 1192 1253 1370 1381 1394 1399 1405 1410 1415 1420 1422 1426 1431 1436 1439 1443 1448 1453 1454 1470 2845 2852 2859 2873 2883 2891 2894 2897 2935 2944 2947 2953 2987 3003 3004 3016 3020 3029", "structure_Å": "Al1 0.00 0.00 3.09; C2 2.41 1.61 3.10; H3 2.85 2.58 2.81; H4 3.07 0.83 2.70; H5 2.42 1.55 4.21; N6 1.04 1.50 2.54; C7 0.29 2.71 2.97; H8 0.78 3.62 2.58; H9 0.25 2.79 4.08; H10 -0.74 2.70 2.60; C11 -1.46 -0.89 5.41; H12 -1.92 -1.55 4.65; H13 -1.11 -1.54 6.24; H14 -2.28 -0.26 5.82; N15 -0.38 -0.10 4.86; C16 0.15 0.77 5.90; H17 1.01 1.35 5.55; H18 -0.61 1.49 6.28; H19 0.50 0.18 6.77; C20 -0.08 -2.84 2.97; H21 0.34 -3.79 2.58; H22 -1.12 -2.76 2.62; H23 -0.07 -2.90 4.07; N24 0.74 -1.69 2.50; C25 2.07 -1.86 3.14; H26 2.46 -2.87 2.92; H27 2.00 -1.74 4.24; H28 2.80 -1.14 2.74; Sc29 -5.08 2.76 2.04; Br30 -3.32 4.53 2.79; Br31 -2.61 0.27 2.41; Br32 -7.55 3.06 2.82; Sc(s) 1.44 1.33 0.12; Al(s) 0.86 -1.60 0.43; Sc(s) -2.97 5.04 0.04; Al(s) -3.51 2.27 -0.29; Al(s) -6.18 1.21 -0.13; Al(s) -5.67 4.18 -0.26; Sc(s) -3.97 -0.58 -0.06; Al(s) -1.14 0.25 -0.20; Sc(s) -8.31 3.16 0.07"}}, "notes": ["Whatever has over nine atoms other than H is in a wider cell than the rest. Each energy is taken against its own cell's clean slab."], "run_times": ["a search for a fragment's poses with the learned potential PET-MAD (140 atoms): 1,860 s on 16 vCPUs (Intel Xeon).", "a search for a step's saddles with the learned potential PET-MAD (144 atoms): 3,012 s on 16 vCPUs (AMD EPYC).", "rev-vdW-DF2 search for a saddle and its ends in our DFT code, with the learned potential PET-MAD choosing the steps, 2 runs (144 atoms): 523 to 1,242 s each on 16 vCPUs (AMD EPYC).", "rev-vdW-DF2 relaxation of a slab in our DFT code (112 atoms): 53 s on 16 vCPUs (AMD EPYC).", "rev-vdW-DF2 single point on a slab in our DFT code, with a search for lower electronic states, 3 runs (112 to 144 atoms): 47 to 549 s each on 16 vCPUs (AMD EPYC, Intel Xeon).", "r²SCAN+rVV10 single point on a slab in our DFT code, with a search for lower electronic states, 2 runs (112 to 144 atoms): 153 to 217 s each on 16 vCPUs (AMD EPYC).", "optB88-vdW single point on a slab in our DFT code, with a search for lower electronic states, 2 runs (112 to 144 atoms): 37 to 64 s each on 16 vCPUs (AMD EPYC).", "RPBE single point on a slab in our DFT code, with a search for lower electronic states, 2 runs (112 to 144 atoms): 37 to 81 s each on 16 vCPUs (AMD EPYC, Intel Xeon).", "searches for saddles and their ends with a learned potential, and not DFT (144 atoms): 30 s on one shared H100.", "rev-vdW-DF2 force constants of an adsorbate by finite differences in our DFT code, 6 runs (144 atoms): 834 to 2,910 s each on 16 vCPUs (AMD EPYC, Intel Xeon)."]}